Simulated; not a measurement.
{"formula": "Sr3MgGeN4", "space_group": "Pnna", "property": "phonon spectrum", "method": {"name": "harmonic phonons by finite displacements in r²SCAN", "program": "The DFT code for the forces and phonopy 4.13 for the interpolation, with our own scripts for the force constants and sums", "known_error": "In our tests of r²SCAN on insulators without moments, the highest optical frequency at Γ, without any longitudinal shift, was typically 1.3% from the measured one (91 crystals) and the entropy at 298 K 1.2% (62), with nine in ten within about 6 and 4%, but one soft polar mode was 30% too low."}, "notes": ["The force constants are from frozen waves at 8 distinct wavevectors, on a superlattice that is at least 11 Å across.", "The LO–TO splitting is from Born charges and ε∞ found by perturbation theory with r²SCAN.", "The optical frequencies at Γ are without the shift of the longitudinal modes.", "The sums over the modes are given whether or not the crystal survives to each temperature, and leave out anharmonicity and thermal expansion.", "An instability between the calculated wavevectors could be missed, as could a weak one to a uniform strain.", "The Debye temperature is that of a Debye spectrum with the same mean frequency, and can lie far from the usual one, which rests on the sound waves.", "The dispersion's lines are in the reciprocal axes of the conventional cell, and run from Γ up to the wave that doubles the primitive cell. A point with * is interpolated, which is least sure for the lowest branches, and can make a real mode imaginary. At ζ = 0 the longitudinal modes have their shift for that direction. Only the lowest and the highest modes are listed, and … stands for the rest.", "Wavevectors q are in the reciprocal axes of the conventional cell.", "The remaining notes are on the crystal's structure and ground state.", "The gap in r²SCAN is typically 20 to 30% too narrow, by our tests."], "values": {"has_imaginary_modes": false, "highest_frequency_cm-1": 665, "optical_frequencies_at_gamma_cm-1": [39, 63, 65, 76, 81, 87, 95, 97, 100, 102, 102, 105, 105, 109, 114, 116, 118, 124, 128, 135, 135, 140, 141, 141, 146, 155, 155, 157, 160, 162, 167, 168, 169, 170, 172, 177, 178, 179, 183, 192, 197, 200, 203, 213, 221, 229, 232, 238, 242, 245, 253, 255, 264, 266, 266, 280, 297, 304, 327, 332, 337, 343, 344, 345, 349, 353, 358, 362, 363, 369, 389, 423, 426, 434, 440, 441, 457, 461, 467, 475, 477, 495, 496, 512, 519, 525, 526, 539, 544, 547, 550, 556, 559, 559, 562, 576, 584, 596, 605, 626, 635, 645, 646, 648, 655], "highest_longitudinal_frequency_at_gamma_cm-1": 665, "frequencies_at_zone_boundary_cm-1": {"q = (0, 0, 1/2)": [36, 36, 51, 51, 70, 70, 83, 83, 86, 86, 95, 95, 95, 95, 108, 108, 113, 113, 119, 119, 122, 122, 127, 127, 130, 130, 142, 142, 144, 144, 159, 159, 167, 167, 169, 169, 174, 174, 190, 190, 195, 195, 197, 197, 207, 207, 214, 214, 229, 229, 241, 241, 258, 258, 262, 262, 268, 268, 287, 287, 316, 316, 340, 340, 347, 347, 351, 351, 354, 354, 360, 360, 384, 384, 425, 425, 436, 436, 460, 460, 462, 462, 472, 472, 496, 496, 517, 517, 530, 530, 541, 541, 554, 554, 557, 557, 564, 564, 593, 593, 620, 620, 626, 626, 645, 645, 652, 652], "q = (0, 1/2, 0)": [38, 38, 46, 46, 75, 75, 83, 83, 88, 88, 99, 99, 102, 102, 111, 111, 113, 113, 120, 120, 121, 121, 132, 132, 132, 132, 151, 151, 151, 151, 163, 163, 167, 167, 172, 172, 174, 174, 174, 174, 183, 183, 189, 189, 203, 203, 211, 211, 230, 230, 242, 242, 254, 254, 254, 254, 264, 264, 274, 274, 316, 316, 341, 341, 345, 345, 356, 356, 356, 356, 366, 366, 397, 397, 398, 398, 442, 442, 451, 451, 461, 461, 478, 478, 512, 512, 520, 520, 532, 532, 550, 550, 552, 552, 560, 560, 568, 568, 588, 588, 600, 600, 642, 642, 647, 647, 661, 661], "q = (0, 1/2, 1/2)": [59, 59, 68, 68, 77, 77, 81, 81, 87, 87, 89, 89, 101, 101, 103, 103, 109, 109, 117, 117, 121, 121, 128, 128, 135, 135, 138, 138, 148, 148, 156, 156, 169, 169, 176, 176, 178, 178, 183, 183, 192, 192, 198, 198, 202, 202, 208, 208, 219, 219, 248, 248, 253, 253, 260, 260, 266, 266, 272, 272, 321, 321, 344, 344, 345, 345, 353, 353, 361, 361, 365, 365, 396, 396, 397, 397, 441, 441, 455, 455, 461, 461, 475, 475, 512, 512, 523, 523, 525, 525, 545, 545, 554, 554, 558, 558, 578, 578, 584, 584, 603, 603, 641, 641, 648, 648, 649, 649], "q = (1/2, 0, 0)": [64, 64, 76, 76, 79, 79, 81, 81, 87, 87, 98, 98, 103, 103, 108, 108, 118, 118, 119, 119, 129, 129, 135, 135, 137, 137, 143, 143, 148, 148, 150, 150, 164, 164, 168, 168, 171, 171, 182, 182, 184, 184, 190, 190, 194, 194, 217, 217, 234, 234, 247, 247, 249, 249, 259, 259, 260, 260, 285, 285, 300, 300, 325, 325, 342, 342, 355, 355, 357, 357, 364, 364, 365, 365, 423, 423, 440, 440, 458, 458, 477, 477, 494, 494, 502, 502, 509, 509, 524, 524, 530, 530, 545, 545, 561, 561, 573, 573, 586, 586, 621, 621, 622, 622, 645, 645, 654, 654], "q = (1/2, 0, 1/2)": [74, 74, 76, 76, 84, 84, 89, 89, 92, 92, 92, 92, 102, 102, 105, 105, 108, 108, 118, 118, 127, 127, 130, 130, 133, 133, 139, 139, 145, 145, 155, 155, 166, 166, 168, 168, 169, 169, 187, 187, 191, 191, 192, 192, 195, 195, 217, 217, 234, 234, 244, 244, 248, 248, 253, 253, 262, 262, 287, 287, 306, 306, 326, 326, 344, 344, 351, 351, 360, 360, 361, 361, 365, 365, 424, 424, 440, 440, 450, 450, 479, 479, 491, 491, 502, 502, 513, 513, 520, 520, 536, 536, 548, 548, 552, 552, 579, 579, 581, 581, 620, 620, 624, 624, 645, 645, 654, 654], "q = (1/2, 1/2, 0)": [76, 76, 76, 76, 83, 83, 83, 83, 95, 95, 95, 95, 105, 105, 105, 105, 116, 116, 116, 116, 130, 130, 130, 130, 151, 151, 151, 151, 154, 154, 154, 154, 163, 163, 163, 163, 171, 171, 171, 171, 186, 186, 186, 186, 205, 205, 205, 205, 236, 236, 236, 236, 252, 252, 252, 252, 268, 268, 268, 268, 314, 314, 314, 314, 355, 355, 355, 355, 358, 358, 358, 358, 395, 395, 395, 395, 447, 447, 447, 447, 488, 488, 488, 488, 506, 506, 506, 506, 528, 528, 528, 528, 548, 548, 548, 548, 596, 596, 596, 596, 609, 609, 609, 609, 651, 651, 651, 651], "q = (1/2, 1/2, 1/2)": [81, 81, 83, 83, 84, 84, 85, 85, 94, 94, 96, 96, 99, 99, 102, 102, 112, 112, 116, 116, 127, 127, 128, 128, 139, 139, 141, 141, 158, 158, 161, 161, 161, 161, 169, 169, 171, 171, 173, 173, 191, 191, 192, 192, 204, 204, 205, 205, 230, 230, 240, 240, 250, 250, 253, 253, 266, 266, 271, 271, 311, 311, 324, 324, 347, 347, 354, 354, 359, 359, 362, 362, 393, 393, 395, 395, 439, 439, 450, 450, 488, 488, 491, 491, 504, 504, 513, 513, 516, 516, 534, 534, 546, 546, 548, 548, 595, 595, 599, 599, 604, 604, 612, 612, 648, 648, 653, 653]}, "dispersion_cm-1": {"(ζ, 0, 0)": {"ζ = 0": [0, 0, 0, 39, 63, 65, 76, 81, 87, 95, 97, 100, 102, 103, 105, 105, 109, "…", 645, 645, 646, 648, 655], "ζ = 1/4*": [38, 43, 60, 67, 75, 76, 84, 86, 87, 89, 92, 96, 97, 101, 102, "…", 640, 645, 646, 650, 656], "ζ = 1/2": [64, 64, 76, 76, 79, 79, 81, 81, 87, 87, 98, 98, 103, 103, 107, 107, 118, 118, 119, 119, 129, 129, 135, 135, 137, 137, 143, 143, 148, 148, "…", 586, 586, 621, 621, 622, 622, 645, 645, 654, 654]}, "(0, ζ, 0)": {"ζ = 0": [0, 0, 0, 39, 65, 68, 76, 81, 87, 95, 97, 100, 102, 103, 105, 105, 109, "…", 645, 646, 648, 655, 665], "ζ = 1/4*": [20, 24, 48, 49, 62, 63, 78, 84, 85, 94, 100, 101, 102, 106, 106, "…", 645, 646, 648, 657, 664], "ζ = 1/2": [38, 38, 46, 46, 75, 75, 83, 83, 88, 88, 99, 99, 102, 102, 111, 111, 113, 113, 120, 120, 121, 121, 132, 132, 132, 132, 151, 151, 151, 151, "…", 588, 588, 601, 601, 642, 642, 647, 647, 661, 661]}, "(0, 0, ζ)": {"ζ = 0": [0, 0, 0, 39, 63, 65, 76, 81, 87, 95, 97, 100, 102, 103, 105, 105, 110, "…", 635, 645, 646, 649, 655], "ζ = 1/4*": [20, 26, 41, 46, 64, 72, 73, 73, 86, 92, 93, 97, 102, 102, 108, "…", 631, 645, 646, 650, 654], "ζ = 1/2": [36, 36, 51, 51, 70, 70, 83, 83, 86, 86, 95, 95, 95, 95, 108, 108, 113, 113, 119, 119, 122, 122, 127, 127, 130, 130, 142, 142, 144, 144, "…", 593, 593, 620, 620, 626, 626, 645, 645, 652, 652]}}, "density_of_states": {"bin_width_cm-1": 40, "percent_of_modes": [0, 5, 13, 12, 11, 5, 8, 3, 7, 4, 2, 5, 5, 7, 5, 3, 4]}, "mean_frequency_cm-1": 303, "mean_frequency_by_element_cm-1": {"Sr": 133, "Mg": 344, "Ge": 260, "N": 431}, "debye_temperature_of_the_mean_frequency_K": 581, "widest_gap_cm-1": 7, "branch_groups": [{"branches": 76, "range_cm-1": [0, 427], "kinetic_energy_percent": {"Sr": 47, "N": 28, "Ge": 14, "Mg": 12}}, {"branches": 32, "range_cm-1": [434, 665], "kinetic_energy_percent": {"N": 84, "Mg": 10}}], "zero_point_energy_meV_per_atom": 56.3, "vibrational_free_energy_meV_per_atom": {"50 K": 56, "100 K": 54, "200 K": 42, "298 K": 22, "600 K": -78, "1000 K": -267}, "vibrational_entropy_J_per_K_mol_atoms": {"50 K": 1.9, "100 K": 6.7, "200 K": 15.9, "298 K": 23.4, "600 K": 38.9, "1000 K": 51.2}, "isochoric_heat_capacity_J_per_K_mol_atoms": {"50 K": 4.2, "100 K": 9.9, "200 K": 16.9, "298 K": 20.3, "600 K": 23.6, "1000 K": 24.4}, "isochoric_specific_heat_at_298_K_J_per_g_K": 0.439, "mean_on_site_force_constant_N_per_m": {"Sr": 107, "Mg": 193, "Ge": 383, "N": 173}, "rms_displacement_along_one_axis_at_298_K_Å": {"Sr": 0.088, "Mg": 0.077, "Ge": 0.068, "N": 0.088}, "rms_displacement_along_one_axis_at_0_K_Å": {"Sr": 0.041, "Mg": 0.05, "Ge": 0.035, "N": 0.059}, "rms_displacement_by_axis_at_298_K_Å": {"Sr": {"a": 0.083, "b": 0.091, "c": 0.089}, "Mg": {"a": 0.077, "b": 0.069, "c": 0.085}, "Ge": {"a": 0.066, "b": 0.065, "c": 0.073}, "N": {"a": 0.09, "b": 0.079, "c": 0.095}}}, "structure": {"cell": {"a": 5.94, "b": 10.328, "c": 9.613}, "sites": [["Sr", "4c", 0.25, 0, 0.0925], ["Sr", "8e", 0.1127, 0.1532, 0.4094], ["Mg", "4d", 0.6576, 0.25, 0.25], ["Ge", "4c", 0.25, 0, 0.7681], ["N", "8e", 0.0152, 0.0839, 0.6641], ["N", "8e", 0.1175, 0.6364, 0.6284]], "relaxed_in": "r²SCAN", "starting_structure": "a measured one from the Crystallography Open Database"}, "ground_state": {"method": "r²SCAN", "program": "dft", "energy_above_hull_meV_per_atom": 0, "magnetic_order": "none"}, "notes_on_the_results": {"notes": ["The zone's boundary is listed only where a wave doubles the cell. The softest mode there has 67% of its kinetic energy on Sr, 16% on Ge and 12% on N, and moves the atoms mostly along b."]}, "run_times": {"this_property": ["r²SCAN single point, 132 runs: from 29 s (36 atoms, 64 k-points) to 2.2 min (72 atoms, 32 k-points) on 16 vCPUs (AMD EPYC), summing to 2.9 h.", "r²SCAN DFPT permittivity and Born charges with their ground state (36 atoms, 24 k-points, further k-points of its own for the field's response): 1.9 min on 16 vCPUs (AMD EPYC).", "phonopy, phonon spectrum and thermal properties from given force constants (36 atoms): 12 s on 4 vCPUs (Intel Xeon).", "phonopy, phonon density of states from given force constants (36 atoms): 2 s on 4 vCPUs (Intel Xeon).", "phonopy, phonon dispersion from given force constants (36 atoms): 2 s on 4 vCPUs (Intel Xeon).", "Together these used 47 vCPU-hours."]}}